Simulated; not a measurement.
{"formula": "BeCr2O4", "space_group": "Pnma", "property": "phonon spectrum", "method": {"name": "harmonic phonons by finite displacements in r²SCAN+U", "program": "The DFT code for the forces and phonopy 4.13 for the interpolation, with our own scripts for the force constants and sums", "known_error": "In our tests of r²SCAN on magnetic insulators, mostly with a U, the highest optical frequency at Γ, without any longitudinal shift, was typically 1% from the measured one and at worst 35% (17 crystals), and the entropy, which lacks the spins' part, up to 22% too low (4)."}, "notes": ["The force constants are from frozen waves at 8 distinct wavevectors, on a superlattice that is at least 9 Å across.", "Its magnetic state has less symmetry than its space group, as has any distortion that comes with it, which can split modes, and where it makes two kinds of one named point, the softer is listed.", "The LO–TO splitting is from Born charges and ε∞ found by perturbation theory with PBEsol+U, on the crystal as relaxed in PBEsol+U, with a U of 2.8 eV on Cr, so the longitudinal modes and the highest frequency are less sure than the rest.", "The optical frequencies at Γ are without the shift of the longitudinal modes.", "On a superlattice under 10 Å across the displacements may be off by 5% or more, since it has few of the long waves on which they rest.", "The sums over the modes are given whether or not the crystal survives to each temperature, and leave out anharmonicity, thermal expansion and the spins' part.", "An instability between the calculated wavevectors could be missed, as could a weak one to a uniform strain.", "The Debye temperature is that of a Debye spectrum with the same mean frequency, and can lie far from the usual one, which rests on the sound waves.", "The dispersion's lines are in the reciprocal axes of the conventional cell, and run from Γ up to the wave that doubles the primitive cell. A point with * is interpolated, which is least sure for the lowest branches, and can make a real mode imaginary. At ζ = 0 the longitudinal modes have their shift for that direction. On a superlattice under 10 Å across, a low mode with * can be off by half or more, as one was in our test of HfVGe.", "Wavevectors q are in the reciprocal axes of the conventional cell.", "The remaining notes are on the crystal's structure and ground state.", "In our tests on oxides, the gap in r²SCAN with a U missed measured ones by 0.5 eV on average, and was about as often too wide as too narrow.", "r²SCAN+U can choose the wrong magnetic order, or give one to a crystal that really has none."], "structure": {"cell": {"a": 9.821, "b": 5.668, "c": 4.559}, "sites": [["Be", "4c", 0.0927, 0.25, 0.4303], ["Cr", "4a", 0, 0, 0], ["Cr", "4c", 0.2689, 0.25, 0.9968], ["O", "4c", 0.0928, 0.25, 0.7751], ["O", "4c", 0.4392, 0.25, 0.2278], ["O", "8d", 0.1631, 0.0231, 0.2593]], "relaxed_in": "r²SCAN+U (U = 1 eV on Cr)", "starting_structure": "a calculated one from the Materials Project"}, "values": {"has_imaginary_modes": false, "highest_frequency_cm-1": 991, "optical_frequencies_at_gamma_cm-1": [150, 171, 178, 191, 226, 227, 250, 261, 266, 270, 282, 287, 291, 293, 294, 296, 305, 321, 334, 355, 369, 375, 389, 393, 406, 420, 433, 434, 437, 439, 442, 452, 457, 465, 471, 473, 475, 487, 495, 499, 502, 506, 507, 508, 518, 522, 523, 524, 526, 526, 527, 528, 534, 557, 558, 563, 565, 596, 616, 623, 626, 644, 646, 660, 661, 673, 675, 676, 694, 697, 698, 702, 706, 709, 726, 745, 808, 899, 901, 905, 911], "highest_longitudinal_frequency_at_gamma_cm-1": 988, "frequencies_at_zone_boundary_cm-1": {"q = (1/2, 0, 0)": [86, 86, 93, 93, 148, 148, 212, 212, 252, 252, 258, 258, 267, 267, 270, 270, 293, 293, 316, 316, 330, 330, 372, 372, 389, 389, 390, 390, 424, 424, 438, 438, 444, 444, 462, 462, 462, 462, 478, 478, 490, 490, 498, 498, 508, 508, 521, 521, 522, 522, 524, 524, 528, 528, 542, 542, 558, 558, 565, 565, 621, 621, 625, 625, 650, 650, 653, 653, 682, 682, 684, 684, 689, 689, 718, 718, 728, 728, 816, 816, 900, 900, 909, 909], "q = (0, 1/2, 0)": [148, 148, 157, 157, 199, 199, 213, 213, 218, 218, 230, 230, 248, 248, 294, 294, 301, 301, 307, 307, 343, 343, 347, 347, 391, 391, 408, 408, 425, 425, 430, 430, 441, 441, 462, 462, 468, 468, 470, 470, 487, 487, 495, 495, 503, 503, 505, 505, 518, 518, 525, 525, 530, 530, 533, 533, 572, 572, 589, 589, 613, 613, 617, 617, 659, 659, 659, 659, 664, 664, 669, 669, 685, 685, 714, 714, 782, 782, 789, 789, 901, 901, 904, 904], "q = (1/2, 1/2, 0)": [160, 160, 160, 160, 179, 179, 179, 179, 253, 253, 253, 253, 274, 274, 274, 274, 288, 288, 288, 288, 345, 345, 345, 345, 406, 406, 406, 406, 422, 422, 422, 422, 454, 454, 454, 454, 467, 467, 467, 467, 494, 494, 494, 494, 504, 504, 504, 504, 520, 520, 520, 520, 533, 533, 533, 533, 577, 577, 577, 577, 616, 616, 616, 616, 656, 656, 656, 656, 668, 668, 668, 668, 700, 700, 700, 700, 787, 787, 787, 787, 903, 903, 903, 903], "q = (1/2, 0, 1/2)": [168, 168, 179, 179, 205, 205, 217, 217, 226, 226, 231, 231, 232, 232, 281, 281, 291, 291, 309, 309, 322, 322, 340, 340, 388, 388, 393, 393, 404, 404, 431, 431, 441, 441, 446, 446, 462, 462, 494, 494, 495, 495, 501, 501, 509, 509, 512, 512, 525, 525, 532, 532, 542, 542, 550, 550, 563, 563, 569, 569, 578, 578, 618, 618, 639, 639, 672, 672, 677, 677, 695, 695, 698, 698, 708, 708, 715, 715, 734, 734, 921, 921, 983, 983], "q = (0, 0, 1/2)": [168, 168, 181, 181, 201, 201, 218, 218, 222, 222, 222, 222, 248, 248, 270, 270, 301, 301, 309, 309, 316, 316, 346, 346, 388, 388, 390, 390, 409, 409, 431, 431, 438, 438, 449, 449, 458, 458, 491, 491, 500, 500, 502, 502, 513, 513, 515, 515, 525, 525, 531, 531, 538, 538, 545, 545, 558, 558, 567, 567, 587, 587, 618, 618, 632, 632, 677, 677, 681, 681, 695, 695, 699, 699, 701, 701, 715, 715, 736, 736, 920, 920, 984, 984], "q = (1/2, 1/2, 1/2)": [193, 193, 194, 194, 213, 213, 214, 214, 232, 232, 232, 232, 272, 272, 274, 274, 304, 304, 306, 306, 317, 317, 320, 320, 381, 381, 382, 382, 409, 409, 411, 411, 447, 447, 451, 451, 477, 477, 477, 477, 489, 489, 491, 491, 519, 519, 521, 521, 528, 528, 529, 529, 545, 545, 546, 546, 564, 564, 565, 565, 600, 600, 601, 601, 654, 654, 655, 655, 684, 684, 685, 685, 691, 691, 691, 691, 743, 743, 744, 744, 942, 942, 942, 942], "q = (0, 1/2, 1/2)": [200, 200, 206, 206, 209, 209, 217, 217, 228, 228, 235, 235, 270, 270, 272, 272, 280, 280, 284, 284, 335, 335, 338, 338, 375, 375, 390, 390, 408, 408, 409, 409, 444, 444, 451, 451, 473, 473, 486, 486, 487, 487, 500, 500, 514, 514, 520, 520, 525, 525, 531, 531, 545, 545, 547, 547, 559, 559, 574, 574, 594, 594, 602, 602, 649, 649, 658, 658, 672, 672, 689, 689, 690, 690, 701, 701, 738, 738, 747, 747, 938, 938, 946, 946]}, "dispersion_cm-1": {"(ζ, 0, 0)": {"ζ = 0": [0, 0, 0, 150, 172, 178, 191, 226, 227, 250, 261, 266, 270, 282, 287, 291, 293, 294, 297, 305, 321, 335, 355, 369, 375, 389, 393, 406, 420, 433, 434, 437, 439, 442, 452, 457, 471, 473, 475, 481, 487, 499, 499, 503, 506, 507, 508, 519, 523, 524, 524, 526, 527, 528, 534, 550, 557, 558, 563, 565, 616, 623, 626, 630, 644, 646, 661, 661, 673, 675, 676, 695, 697, 698, 702, 706, 725, 745, 802, 808, 900, 901, 905, 911], "ζ = 1/4*": [44, 47, 76, 125, 138, 195, 213, 220, 223, 237, 261, 263, 268, 277, 280, 283, 290, 296, 310, 316, 321, 334, 362, 374, 376, 389, 392, 402, 420, 431, 436, 437, 438, 449, 453, 458, 469, 470, 473, 482, 488, 496, 498, 500, 507, 508, 513, 519, 523, 523, 525, 525, 527, 529, 537, 547, 558, 558, 564, 565, 617, 623, 625, 627, 647, 647, 657, 657, 676, 678, 680, 689, 690, 695, 710, 716, 723, 739, 808, 813, 900, 901, 906, 911], "ζ = 1/2": [86, 86, 93, 93, 148, 148, 212, 212, 252, 252, 258, 258, 267, 267, 270, 270, 293, 293, 316, 316, 330, 330, 372, 372, 389, 389, 390, 390, 424, 424, 438, 438, 444, 444, 462, 462, 462, 462, 478, 478, 490, 490, 498, 498, 508, 508, 521, 521, 522, 522, 524, 524, 528, 528, 542, 542, 558, 558, 565, 565, 621, 621, 625, 625, 650, 650, 653, 653, 682, 682, 684, 684, 689, 689, 718, 718, 728, 728, 816, 816, 900, 900, 909, 909]}, "(0, ζ, 0)": {"ζ = 0": [0, 0, 0, 150, 171, 178, 191, 227, 227, 250, 261, 266, 270, 282, 287, 291, 294, 294, 296, 305, 321, 334, 355, 369, 375, 389, 393, 406, 420, 433, 434, 437, 439, 445, 457, 465, 467, 471, 473, 475, 487, 495, 499, 502, 506, 508, 518, 519, 522, 523, 524, 526, 527, 528, 529, 534, 558, 563, 565, 587, 596, 616, 623, 626, 644, 646, 660, 661, 673, 676, 694, 697, 698, 702, 706, 709, 726, 745, 790, 808, 899, 901, 905, 911], "ζ = 1/4*": [76, 80, 127, 171, 181, 187, 203, 214, 215, 228, 248, 259, 265, 276, 278, 293, 299, 307, 311, 311, 324, 325, 346, 361, 387, 387, 400, 409, 423, 432, 434, 438, 439, 450, 453, 459, 462, 470, 471, 481, 486, 486, 496, 502, 505, 506, 508, 513, 519, 520, 522, 526, 529, 529, 531, 534, 563, 571, 581, 592, 592, 607, 624, 633, 650, 652, 654, 662, 670, 672, 673, 674, 691, 698, 699, 735, 747, 763, 793, 800, 900, 901, 904, 909], "ζ = 1/2": [148, 148, 157, 157, 199, 199, 213, 213, 218, 218, 230, 230, 248, 248, 294, 294, 301, 301, 307, 307, 343, 343, 347, 347, 391, 391, 408, 408, 425, 425, 430, 430, 441, 441, 462, 462, 468, 468, 470, 470, 487, 487, 495, 495, 503, 503, 505, 505, 518, 518, 525, 525, 530, 530, 533, 533, 572, 572, 589, 589, 613, 613, 617, 617, 659, 659, 659, 659, 664, 664, 669, 669, 685, 685, 714, 714, 782, 782, 789, 789, 901, 901, 904, 904]}, "(0, 0, ζ)": {"ζ = 0": [0, 0, 0, 150, 171, 178, 191, 226, 227, 250, 261, 266, 270, 282, 287, 293, 293, 294, 296, 305, 321, 334, 356, 369, 375, 389, 393, 406, 420, 433, 434, 437, 439, 442, 452, 458, 465, 471, 475, 479, 487, 495, 500, 502, 506, 507, 518, 522, 522, 523, 525, 526, 526, 528, 534, 548, 557, 558, 565, 571, 596, 616, 623, 626, 644, 660, 661, 664, 673, 675, 694, 697, 698, 702, 704, 706, 709, 726, 745, 808, 899, 905, 911, 988], "ζ = 1/4*": [97, 100, 161, 170, 182, 188, 198, 215, 226, 238, 240, 254, 257, 263, 283, 291, 292, 297, 299, 303, 317, 333, 350, 358, 379, 380, 383, 402, 421, 427, 430, 433, 438, 440, 447, 463, 464, 465, 486, 490, 493, 498, 500, 501, 510, 511, 512, 516, 519, 523, 529, 530, 535, 537, 539, 542, 554, 556, 562, 576, 586, 607, 623, 625, 629, 639, 667, 672, 683, 686, 686, 691, 700, 701, 704, 708, 716, 721, 724, 777, 912, 916, 946, 991], "ζ = 1/2": [168, 168, 181, 181, 201, 201, 218, 218, 222, 222, 222, 222, 248, 248, 270, 270, 301, 301, 309, 309, 316, 316, 346, 346, 388, 388, 390, 390, 409, 409, 431, 431, 438, 438, 449, 449, 458, 458, 491, 491, 500, 500, 502, 502, 513, 513, 515, 515, 525, 525, 531, 531, 538, 538, 545, 545, 558, 558, 567, 567, 587, 587, 618, 618, 632, 632, 677, 677, 681, 681, 695, 695, 699, 699, 701, 701, 715, 715, 736, 736, 920, 920, 984, 984]}}, "density_of_states": {"bin_width_cm-1": 50, "percent_of_modes": [0, 0, 1, 4, 8, 8, 6, 5, 8, 10, 15, 7, 5, 10, 5, 2, 0, 0, 4, 1]}, "mean_frequency_cm-1": 486, "mean_frequency_by_element_cm-1": {"Be": 670, "Cr": 324, "O": 520}, "debye_temperature_of_the_mean_frequency_K": 931, "widest_gap_cm-1": 83, "branch_groups": [{"branches": 80, "range_cm-1": [0, 816], "kinetic_energy_percent": {"O": 59, "Cr": 30, "Be": 11}}, {"branches": 4, "range_cm-1": [899, 991], "kinetic_energy_percent": {"Be": 72, "O": 27}}], "zero_point_energy_meV_per_atom": 90.3, "vibrational_free_energy_meV_per_atom": {"50 K": 90, "100 K": 90, "200 K": 86, "298 K": 77, "600 K": 19, "1000 K": -111}, "vibrational_entropy_J_per_K_mol_atoms": {"50 K": 0.2, "100 K": 1.3, "200 K": 6.0, "298 K": 11.4, "600 K": 25.0, "1000 K": 36.8}, "isochoric_heat_capacity_J_per_K_mol_atoms": {"50 K": 0.6, "100 K": 3.4, "200 K": 10.9, "298 K": 16.1, "600 K": 22.0, "1000 K": 23.8}, "isochoric_specific_heat_at_298_K_J_per_g_K": 0.635, "mean_on_site_force_constant_N_per_m": {"Be": 260, "Cr": 380, "O": 277}, "rms_displacement_along_one_axis_at_298_K_Å": {"Be": 0.067, "Cr": 0.051, "O": 0.06}, "rms_displacement_along_one_axis_at_0_K_Å": {"Be": 0.057, "Cr": 0.035, "O": 0.048}, "rms_displacement_by_axis_at_298_K_Å": {"Be": {"a": 0.071, "b": 0.071, "c": 0.059}, "Cr": {"a": 0.05, "b": 0.051, "c": 0.051}, "O": {"a": 0.061, "b": 0.061, "c": 0.059}}}, "ground_state": {"method": "r²SCAN+U", "program": "dft", "energy_above_hull_meV_per_atom": 0, "magnetic_order": "antiferromagnetic"}, "notes_on_the_results": {"notes": ["The zone's boundary is listed only where a wave doubles the cell. The softest mode there has 60% of its kinetic energy on Cr and 35% on O, and moves the atoms mostly along b.", "The forces are those of its calculated antiferromagnetic order at 0 K."]}, "run_times": {"this_property": ["r²SCAN+U single point, 190 runs (spin-polarised): from 22 s (28 atoms, 64 k-points) to 1.7 min (56 atoms, 32 k-points) on 16 vCPUs, summing to 2.5 h.", "PBEsol+U single point (28 atoms, 40 k-points, spin-polarised): 28 s on 4 vCPUs (AMD EPYC).", "PBEsol+U single point (28 atoms, 150 k-points, spin-polarised): 28 s on 16 vCPUs (AMD EPYC).", "PBEsol+U relaxation (28 atoms, 40 k-points, spin-polarised, 5 steps): 17 s on 16 vCPUs (AMD EPYC).", "PBEsol+U single point with band energies, 2 runs (28 atoms, 150 k-points, spin-polarised): 30 s (bands at 26 k-points) and 58 s (bands at 108 k-points) on 16 vCPUs (AMD EPYC).", "PBEsol+U DFPT permittivity and Born charges with their ground state (28 atoms, 72 k-points, further k-points of its own for the field's response, spin-polarised): 70 s on 16 vCPUs (AMD EPYC).", "phonopy, phonon spectrum and thermal properties from given force constants (28 atoms): 7 s on 4 vCPUs (AMD EPYC).", "phonopy, phonon density of states from given force constants (28 atoms): 4 s on 4 vCPUs (AMD EPYC).", "phonopy, phonon dispersion from given force constants (28 atoms): 2 s on 4 vCPUs (AMD EPYC).", "Together these used 41 vCPU-hours."]}}